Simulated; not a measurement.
{"property": "migration barrier, by several methods", "host": "BeO", "host_structure": "wurtzite", "defect": "interstitial Cl", "charge": -1, "unpaired_electrons": 0, "definition": "The highest point of the lowest path that was found on which the guest can travel without end in at least one direction, counted from the defect's lowest form (a form is a relaxed local minimum), at a fixed charge and spin. As for diffusion in equilibrium, the path needn't pass through that form, though a guest that starts there has to get out of it first. The guest may take a host atom's site while that atom stays beside it (within 3.3 Å for the lowest form, unless the path has a lower one, and about 4.6 Å on the way, or 0.3 Å more in the larger cell). It leaves out the energy to form the defect, and any trapping at others. That path is r²SCAN's, for travel in all three dimensions, to within about 0.05 eV. A rough first look in r²SCAN tried the charges +1 and −1. This one was taken as the lowest of those over part of the gap. It needn't be the stable one at a given Fermi level.", "in_every_method": "The structures are r²SCAN's, in fixed supercells on the host's r²SCAN lattice, and the other methods' values are at those. A method shares the doubts of those that it builds on. There is no zero-point, thermal or spin–orbit term, and the two functionals have no added dispersion term. The values are for supercells with no spin polarisation, and a state with opposite moments on two parts of the defect can be lower. A charged cell has a uniform background, and no correction, which would nearly cancel in a barrier.", "check_against_measurements": "The only measured barriers of interstitials in oxides were of H, Li and He in TiO₂, SnO₂ and In₂O₃. The methods agreed far better with each other than with those. The search can miss a lower form or path, which no later method would mend, and a measured barrier can include trapping or be along a harder direction.", "methods": [{"method": "r²SCAN", "program": "dft", "how": "Plane-wave PAW DFT, on the host's r²SCAN lattice, with the supercell fixed and all atoms free. Forms were relaxed from many starts and joined by climbing-image elastic bands, in r²SCAN at 420 eV, in 144 sites with one mean-value k-point. The search then went on from its low forms and hops in 432 sites with the Γ point. In all it took 156 relaxations and 156 bands in r²SCAN. r²SCAN's barrier is from single points on the deciding structures, at 520 eV with one mean-value k-point. Those runs were made earlier, and aren't among the times below.", "known_error": "It missed 5 measured barriers in oxides by 0.42 eV on average (at worst 1.16 too low).", "barrier_eV": 2.04}, {"method": "HSE06", "program": "dft", "how": "r²SCAN's value, plus the change from r²SCAN to HSE06 in self-consistent single points, in 144 sites at 520 eV with one mean-value k-point.", "known_error": "It missed 5 measured barriers in oxides by 0.44 eV on average (at worst 1.17 too low).", "barrier_eV": 2.0}, {"method": "RPA+ on r²SCAN's orbitals", "program": "dft", "how": "r²SCAN's value, plus the change from r²SCAN to exact exchange with random-phase correlation and a local short-range correction, evaluated once on r²SCAN's orbitals. That is for the whole cell of 144 sites at 500 eV, without the cores' correlation, at the one k-point (½, ½, 0).", "known_error": "It missed 5 measured barriers in oxides by 0.47 eV on average (at worst 1.16 too low). Another k-point moved its change by up to 0.24 eV in a test with a small gap, and by 0.03 or less in four others.", "barrier_eV": 2.06, "each_run_with_its_scf": ["17.9 minutes on 32 vCPUs, with 24 GiB", "18.1 minutes on 32 vCPUs, with 24 GiB"]}, {"method": "RPA+ on HSE06's orbitals", "program": "dft", "how": "HSE06's value, plus the change from HSE06 to exact exchange with random-phase correlation and a local short-range correction, evaluated once on HSE06's orbitals. That is for the whole cell of 144 sites at 500 eV, without the cores' correlation, at the one k-point (½, ½, 0).", "known_error": "It missed 5 measured barriers in oxides by 0.47 eV on average (at worst 1.16 too low). Other k-points moved its change by up to 0.05 eV in five hops in Si and Ge.", "barrier_eV": 2.06, "each_run_with_its_scf": ["20.4 minutes on 32 vCPUs, with 30 GiB", "21.4 minutes on 32 vCPUs, with 30 GiB"]}, {"method": "CCSD(T) embedded in RPA+", "program": "dft", "how": "The value in RPA+ on HSE06's orbitals, plus the change when coupled cluster with singles, doubles and perturbative triples replaces it for 48 electrons on and around 1 Cl, 5 O and 13 Be, in the same cell and at the same k-point. It keeps about 8 to 11 virtual natural orbitals for each occupied one, with an MP2 correction for more. The rest of the crystal stays in RPA+.", "known_error": "It missed 5 measured barriers in oxides by 0.46 eV on average (at worst 1.13 too low). A larger region or more virtual orbitals moved it by up to 0.03 eV in five simple closed-shell hops.", "barrier_eV": 2.07, "each_run_with_its_scf_and_rpa": ["57.0 minutes on 32 vCPUs, with 36 GiB", "49.8 minutes on 32 vCPUs, with 36 GiB"]}], "warnings_in_those_runs": {"correlation_precision": "With these settings, the correlated method runs partly below double precision."}, "structures": {"about": "r²SCAN's places in the smaller cell, in Å, of the atoms near the change, at the minimum and then at the saddle, where like atoms are paired by nearness. The saddle needn't lie beside the minimum, so the arrows needn't show a single hop, and an atom's periodic image may be nearer to the guest than the place that is shown. A star marks CCSD(T)'s region.", "unit_cell_ang": [[2.69, 0.0, 0.0], [-1.345, 2.33, 0.0], [0.0, 0.0, 4.37]], "supercell_ang": [[0.0, 9.319, 0.0], [-8.071, -4.66, 0.0], [0.0, 0.0, 13.109]], "atoms": ["Cl* 0.00 0.00 0.00 → -1.03 -0.28 -0.72", "O* 2.52 3.24 2.94 → 2.67 3.15 2.20", "O* 2.92 2.01 1.25 → 1.58 0.93 2.45", "O* 1.26 0.71 2.32 → 0.29 0.04 0.97", "Be* 1.76 1.11 0.79 → 1.52 0.85 0.77", "Be* 2.76 2.99 0.13 → 2.62 3.11 0.54", "Be* 2.60 4.75 2.88 → 2.63 4.66 2.74", "Be* 1.26 2.31 2.87 → 1.36 2.39 2.82", "Be* 2.66 -0.08 2.81 → 2.73 -0.02 2.82", "Be* 3.79 2.25 2.57 → 3.97 2.30 2.74", "Be* -0.08 -0.06 2.76 → 0.05 -0.03 2.58", "Be* -1.64 0.90 0.64 → -1.07 0.90 0.77", "Be* 3.93 0.88 0.61 → 4.00 0.69 0.55", "Be* 2.63 3.11 4.59 → 2.64 3.10 4.94", "Be* -0.03 -1.87 0.65 → -0.05 -1.56 0.68", "Be* -0.04 -0.02 -2.01 → -0.10 0.02 -2.31", "Be* -2.74 -0.01 -1.69 → -2.93 -0.17 -1.52", "O* 4.23 2.39 -0.37 → 3.89 2.20 0.01", "O* 4.06 0.54 2.35 → 4.05 0.74 2.21", "O 2.63 4.83 4.53 → 2.63 4.64 4.39", "O -0.09 -1.64 2.23 → -0.09 -1.73 2.33", "O 1.21 2.37 -0.19 → 1.29 2.30 0.02", "O -1.41 0.78 -2.25 → -1.38 0.99 -2.57", "O 1.17 2.23 4.51 → 1.30 2.36 4.44", "O -2.77 0.02 -0.02 → -3.21 -0.22 0.05", "O -1.46 0.73 2.23 → -1.48 0.80 2.29", "Be -1.39 -2.36 -1.68 → -1.44 -2.39 -1.64", "O 4.02 2.24 4.46 → 3.96 2.30 4.39", "O -0.04 -1.60 -2.25 → -0.05 -1.68 -2.40", "O -1.36 -2.40 -0.01 → -1.52 -2.51 0.06", "O 2.68 -0.05 -0.03 → 2.66 -0.04 0.01", "Be 1.26 0.71 4.95 → 1.30 0.76 4.88", "O 2.62 -0.05 4.44 → 2.68 -0.05 4.45", "O -0.10 -0.06 4.40 → -0.03 -0.02 4.37", "O 1.27 5.42 2.20 → 1.28 5.40 2.20", "O 3.95 5.41 2.20 → 3.93 5.44 2.23", "Be -2.71 -1.57 0.46 → -2.86 -1.66 0.58", "O 5.27 3.05 2.13 → 5.31 3.06 2.23", "O 2.65 4.60 -0.03 → 2.47 4.65 0.00", "O -0.05 3.05 2.18 → -0.04 3.07 2.22", "O 2.61 -1.61 2.21 → 2.61 -1.56 2.21", "O -2.66 -1.53 -2.31 → -2.82 -1.65 -2.23", "O -1.45 2.35 0.00 → -1.38 2.31 0.02", "O 1.32 -2.43 0.01 → 1.22 -2.33 0.00", "O 1.32 0.76 -2.29 → 1.31 0.76 -2.26", "Be -1.42 2.33 -1.67 → -1.40 2.32 -1.72", "Be 2.64 -1.57 0.55 → 2.59 -1.57 0.55", "Be -0.04 4.61 2.74 → -0.06 4.63 2.74", "Be 3.94 5.40 0.55 → 3.83 5.39 0.58", "Be 5.26 4.58 2.74 → 5.29 4.63 2.72", "Be -0.05 3.08 0.51 → -0.04 3.10 0.55", "Be 1.27 -2.37 2.76 → 1.28 -2.39 2.77", "Be -1.40 2.28 2.75 → -1.42 2.33 2.78", "Be 2.65 -0.01 -1.66 → 2.61 -0.05 -1.64", "Be 1.26 2.31 -1.76 → 1.27 2.29 -1.64", "Be 1.30 -2.37 -1.65 → 1.25 -2.35 -1.68", "Be 1.32 5.34 0.55 → 1.20 5.43 0.54", "Be 1.26 5.45 4.97 → 1.29 5.41 4.92", "O -0.05 4.62 4.39 → -0.05 4.65 4.38", "Be -0.09 3.07 4.96 → -0.05 3.11 4.92"]}, "run_times": ["r²SCAN single point, in the DFT code, 2 runs (145 atoms): 10 to 11 s each on 16 vCPUs (AMD EPYC).", "HSE06 single point, in the DFT code, 2 runs (145 atoms): 39 to 45 s each on 16 vCPUs (AMD EPYC).", "RPA+ single point on r²SCAN's orbitals, in the DFT code, 2 runs (145 atoms): 1,072 to 1,086 s each on 32 vCPUs (AMD EPYC).", "RPA+ single point on HSE06's orbitals, in the DFT code, 2 runs (145 atoms): 1,224 to 1,284 s each on 32 vCPUs (AMD EPYC).", "CCSD(T) within RPA+ single point on HSE06's orbitals, in the DFT code, 2 runs (145 atoms): 2,989 to 3,424 s each on 32 vCPUs (AMD EPYC)."]}